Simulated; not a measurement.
{"material": "amorphous Hf₅₇Ba₄₃ oxide", "nominal_atomic_percent": {"Ba": 16.73, "Hf": 22.18, "O": 61.09}, "how_its_cells_were_made": "The learned potential PET-MAD-S 1.6 cooled 6 melts of about 99 atoms (starting temperature 4300 to 4500 K) at 96 to 99 K/ps, with its pressure corrected to DFT's, to 45% of their starting temperature, and then to 300 K in a few ps. VASP, in r²SCAN+rVV10 without spin, then relaxed each glass's atoms and volume at 0 K. Springs kept the hot anions from pairing. So fast a quench leaves more disorder than a real glass has, and the composition may really crystallise or unmix.", "cell": "Number 4 of 6. One cell's values scatter about the glass's.", "atoms_in_the_cell": {"Ba": 17, "Hf": 22, "O": 61}, "structure": {"method": "A learned potential's quench, last relaxed in r²SCAN+rVV10 by our DFT code.", "cubic_cell_side_angstrom": 11.903, "positions_angstrom": {"Ba": [[7.27, 10.77, 3.54], [1.0, 5.99, 5.31], [3.48, 8.92, 6.36], [11.58, 6.14, 0.64], [7.23, 7.1, 0.5], [10.27, 0.33, 9.55], [3.45, 3.13, 8.92], [11.2, 3.39, 8.05], [0.27, 10.37, 2.5], [10.19, 9.47, 6.7], [6.46, 0.5, 0.0], [6.36, 6.42, 3.92], [5.82, 6.42, 8.71], [1.9, 0.99, 0.02], [1.06, 9.14, 10.04], [0.73, 1.57, 4.44], [3.52, 3.32, 3.27]], "Hf": [[7.82, 3.21, 8.94], [1.41, 6.0, 8.9], [9.59, 6.72, 9.57], [6.11, 3.53, 6.2], [4.37, 9.55, 0.26], [1.58, 0.03, 7.89], [3.51, 6.35, 0.09], [4.34, 0.81, 6.19], [3.08, 7.99, 2.76], [9.8, 1.2, 2.2], [9.04, 1.66, 5.61], [5.37, 3.78, 0.2], [8.85, 5.63, 6.4], [3.63, 11.19, 2.99], [7.19, 11.77, 7.44], [7.23, 9.59, 9.78], [7.23, 3.1, 2.81], [8.86, 3.77, 0.02], [4.47, 10.91, 9.04], [9.71, 7.86, 3.4], [10.53, 4.29, 3.59], [9.99, 9.81, 0.14]], "O": [[8.58, 5.05, 8.55], [10.27, 2.19, 3.99], [2.31, 0.26, 6.02], [9.8, 7.03, 7.58], [2.38, 5.5, 10.56], [5.62, 2.45, 1.75], [3.4, 8.15, 11.07], [8.23, 3.37, 6.51], [1.52, 4.57, 7.63], [2.72, 9.64, 4.02], [5.18, 10.85, 1.8], [10.5, 8.41, 1.52], [2.63, 10.3, 8.42], [7.24, 4.51, 1.24], [10.3, 3.83, 1.53], [8.46, 11.63, 5.82], [8.6, 10.67, 10.92], [5.3, 11.01, 6.98], [7.87, 8.27, 2.73], [5.24, 5.68, 11.12], [11.71, 0.97, 1.89], [6.69, 5.56, 6.3], [3.71, 0.76, 8.21], [4.79, 11.86, 4.43], [8.41, 2.0, 1.03], [10.54, 4.76, 5.71], [6.37, 1.47, 6.3], [7.75, 7.64, 9.8], [6.28, 9.43, 11.59], [11.51, 5.92, 9.61], [0.68, 3.98, 3.86], [5.95, 3.7, 8.25], [2.73, 9.82, 1.52], [7.02, 3.25, 10.81], [8.49, 4.43, 3.77], [4.02, 4.81, 1.35], [8.23, 10.18, 8.12], [4.13, 2.84, 6.08], [0.0, 10.79, 8.16], [1.05, 1.46, 9.16], [4.12, 2.52, 11.27], [8.75, 7.13, 5.07], [10.75, 1.43, 6.51], [2.59, 0.85, 2.56], [9.55, 2.94, 10.19], [10.71, 9.28, 4.26], [5.9, 3.79, 4.16], [6.36, 11.6, 9.42], [10.91, 6.24, 3.22], [9.22, 5.67, 11.33], [8.28, 1.37, 8.23], [1.78, 7.52, 7.77], [11.62, 10.75, 11.63], [8.01, 1.4, 3.61], [2.0, 6.89, 1.54], [3.87, 11.11, 10.97], [3.53, 6.96, 4.37], [4.65, 7.75, 1.58], [9.43, 11.17, 1.83], [10.36, 8.34, 10.6], [5.4, 9.09, 8.88]]}}, "density": {"method": "The volume that VASP's r²SCAN+rVV10 gave after the learned potential's quench.", "known_error": "It was 4% from the measured density (root mean square) in 45 oxide glasses and dense films.", "g_per_cm3": 7.13}, "thermal_conductivity": {"method": "Calculated by the harmonic theory of Allen and Feldman, in r²SCAN+rVV10 without spin, by our plane-wave PAW DFT code. That relaxed the cell's atoms again at its volume, to 0.003 eV/Å, and found its force constants by perturbation theory, at 500 eV and Γ. They were interpolated to 4×4×4 wavevectors, with the long-ranged forces of the Born charges. A mode's diffusivity sums its couplings to the others by the heat flux, and we gave that sum's delta function a Gaussian's standard deviation of 0.87 meV, which is four spacings of the lower half of the modes. The modes have Bose–Einstein statistics, and the structure is frozen at every temperature. Anharmonicity, the long free paths of sound waves, any electrons' heat and a film's interfaces are left out.", "known_error": "It usually reads low, and it failed its check on films. For about 55 bulk oxide glasses at room temperature, it gave a median 0.8 of the measured value, and 0.65 to 1.1 for eight in ten. About a quarter of those were measured as diffusivities, which we multiplied by our own heat capacities. For 19 oxide and nitride films the median was 0.8 too, but that range was 0.5 to 1.6, and it predicted the changes between one laboratory's films no better than assuming none. In–Zn and In–Ga–Zn oxides read 0.45 to 0.75, and no oxide of Hf or Zr could be checked. Other temperatures are nearly unchecked, and the cold values can be much lower still, as Si₃N₄'s was at 100 K.", "at_300_k_w_per_m_k": 0.553, "along_x_y_and_z_at_300_k_w_per_m_k": [0.492, 0.537, 0.63], "by_temperature_w_per_m_k": {"100 K": 0.33, "150 K": 0.418, "200 K": 0.48, "250 K": 0.523, "300 K": 0.553, "400 K": 0.589, "500 K": 0.608, "600 K": 0.62}}, "dielectric_response": {"method": "Perturbation theory in r²SCAN+rVV10 by our DFT code, on a shifted 2×2×2 mesh, with the ions' part from the harmonic modes at Γ. One soft mode can dominate that part in a cell.", "known_error": "These weren't themselves checked against measurements. In 356 oxide cells both constants were a median 2% above those of a method in VASP, whose static constant erred by about 25% against measured oxides. That one was 1.6 to 1.8 times too high for five of nine films with much La or Zr, and only 0.4 to 0.6 of the four highest measured constants, those of Nb₂O₅, SrTa₂O₆, LaLuO₃ and a bismuth borate.", "electronic_dielectric_constant": 3.65, "static_dielectric_constant": 16.4, "mean_born_charges_e": {"Ba": 2.74, "Hf": 4.43, "O": -2.36}}, "run_times": ["r²SCAN+rVV10 relaxation, perturbation theory with a field and Allen–Feldman sums in our DFT code (100 atoms): 902 s on 16 vCPUs (AMD EPYC)."]}